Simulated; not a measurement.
{"formula": "CaCu3Ru4O12", "space_group": "Im-3", "property": "band gap", "method": {"name": "HSE06, without phonons or spin–orbit coupling", "program": "dft", "known_error": "In our tests on 44 magnetic insulators of 3d metals, HSE06 missed the measured gap, mostly an edge of absorption, by 0.7 eV on average, and was usually too wide."}, "notes": ["The least direct gap is taken within one spin.", "HSE06's band edges were sought on its k-mesh, at points where the ground state's bands lie at or near their edges, and where its own levels pointed to a narrower gap. So a place that symmetry doesn't fix is usually taken from those bands, and is only rough.", "Coordinates of k are in the reciprocal axes of the conventional cell.", "The remaining notes are on the crystal's structure and ground state.", "r²SCAN binds monovalent Cu in oxides too weakly against divalent Cu and the metal, by about 0.1 eV for each Cu atom in our test against measurement. So it makes Cu₂O unstable against CuO and Cu, though the real one is stable.", "Without a U, r²SCAN can turn an insulating oxide or halide with moments into a metal.", "r²SCAN can give a metal moments that are too large, or that the real one lacks, and can choose the wrong order."], "caution": "Some of these results are doubtful; see the notes after them.", "values": {"band_gap_eV": 0.37, "gap_type": "indirect", "valence_top_at": "near k = (0.4, 0.2, 0.2)", "conduction_bottom_at": "H", "least_direct_gap_eV": 0.79, "least_direct_gap_at": "near k = (0.63, 0.11, 0.13)"}, "structure": {"cell": {"a": 7.412}, "sites": [["Ca", "2a", 0, 0, 0], ["Cu", "6b", 0, 0.5, 0.5], ["Ru", "8c", 0.25, 0.25, 0.25], ["O", "24g", 0, 0.1724, 0.3082]], "relaxed_in": "r²SCAN", "starting_structure": "a measured one from the Crystallography Open Database"}, "ground_state": {"method": "r²SCAN", "program": "dft", "energy_above_hull_meV_per_atom": 5, "band_gap_eV": 0.0, "magnetic_order": "ferrimagnetic"}, "notes_on_the_results": {"notes": ["Both edges belong to the minority spin.", "HSE06's state is the lower of two that were found with the d or f orbitals filled differently, by 28 meV per atom.", "HSE06 can hold up moments and open a false gap in a compound of a 4d or 5d metal that is really a metal, as many ruthenates and molybdates are.", "The remaining notes are on the crystal's structure and ground state.", "The ground state leaves out spin–orbit coupling, which is strong on Ru, and can change or remove the moments, and with them the order and any gap."]}, "run_times": {"this_property": ["HSE06 single point with band energies (20 atoms, 5×5×5 k-mesh, bands at 8 k-points, spin-polarised): 6.8 min on 16 vCPUs (AMD EPYC).", "HSE06 single point with band energies, 4 runs (20 atoms, 5×5×5 k-mesh, spin-polarised): from 17 min (bands at 1 k-point) to 24 min (bands at 19 k-points) on 32 vCPUs (AMD EPYC), summing to 82 min.", "PBEsol+U single point, 8 runs (20 atoms, 3×3×3 k-mesh, spin-polarised): 21 to 98 s each on 4 vCPUs, summing to 8.8 min.", "PBEsol+U search for the lowest filling of the orbitals (20 atoms, 3×3×3 k-mesh, spin-polarised, light settings): 5.4 min on 4 vCPUs (AMD EPYC).", "Together these used 46 vCPU-hours."]}}